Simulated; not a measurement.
{"formula": "Sc2Pt4AlSn", "space_group": "Amm2", "property": "optical response and colour of a metal", "method": {"name": "r²SCAN", "program": "dft", "known_error": "In our tests on 21 metals, its reflectance near 633 nm missed the measured one by 4 percentage points in the median, but by 19 to 28 in copper, TiN and AuAl₂, and in an earlier test by 38 in VN."}, "notes": ["The spectrum is that of independent particles, without local fields or spin–orbit coupling. The free electrons' damping isn't calculated, but taken as 0.1 eV. The transitions between bands are smeared by 0.1 eV, and their lifetimes, which would smooth peaks and dips, are left out.", "A reflectance is a flat surface's at normal incidence, and the colour is that of its mirror reflection in daylight. They and ε are means over polarisations. The film is free-standing and has that mean ε, and the sunlight is AM1.5G. The sphere is far smaller than the wavelength, and a value for a range is a mean over photon energy.", "The lowest plasmon is taken as the first energy at which ε₁ rises through zero with an ε₂ under 2, or under 5 if that zero is sharp. The strongest peak of energy loss can lie far higher. Over 8 eV ε₁ often grazes zero, so the plasmon can be many eV wide, and another zero could have counted. Its energy hasn't been tested against measurement."], "values": {"unscreened_plasma_energy_of_free_electrons_eV": 3.38, "least_unscreened_plasma_energy_over_polarisations_eV": 2.51, "polarisation_of_plasmon_and_onset": "along b", "lowest_plasmon_eV": 11.96, "interband_onset_eV": null, "reflectance_percent": {"450 nm": 45, "550 nm": 49, "633 nm": 53, "650 nm": 53}, "permittivity_at_633_nm": {"ε1": 1.9, "ε2": 22}, "interband_ε2": {"0.5 eV": 32, "0.75 eV": 22, "1 eV": 26, "1.25 eV": 27, "1.5 eV": 25, "2 eV": 21, "3 eV": 12, "5 eV": 12}, "colour_CIELAB": {"L*": 76, "a*": 3, "b*": 5, "C*": 6}, "sunlight_absorbed_by_an_opaque_piece_percent": 47, "daylight_through_a_10_nm_film_percent": 27, "width_of_hyperbolic_range_eV": 0.18, "absorption_of_a_small_sphere_in_water_um2_per_um3": {"400 to 700 nm": 15, "700 to 1350 nm": 5.1}, "mean_interband_ε2_from_800_to_2500_nm": 26}, "structure": {"cell": {"a": 7.267, "b": 3.463, "c": 11.155}, "sites": [["Sc", "2a", 0, 0, 0], ["Sc", "2b", 0.5, 0, 0.0566], ["Pt", "4c", 0.1933, 0, 0.6559], ["Pt", "4c", 0.2875, 0, 0.41], ["Al", "2a", 0, 0, 0.2721], ["Sn", "2b", 0.5, 0, 0.7843]], "relaxed_in": "r²SCAN", "starting_structure": "a calculated one from the Open Quantum Materials Database"}, "ground_state": {"method": "r²SCAN", "program": "dft", "energy_above_hull_meV_per_atom": 87, "magnetic_order": "none"}, "notes_on_the_results": {"notes": ["The free electrons' plasma energy is 3.38 eV (2.6 along a, 4.6 along b and 2.5 along c). The plasmon is given for light polarised along b, where the crystal conducts best. That polarisation's ε₁ first rises through zero at 1.46 eV, but with an ε₂ of 19 that is too damped to count as a plasmon. The lowest zero that is sharp, or has little loss, is the plasmon at 11.96 eV.", "Up to 8 eV, the mean ε₂ of the transitions between bands has a local peak of 15 at 4.0 eV. For light polarised along b, the ε₂ of the transitions between bands is already over 1 at 0.3 eV, the lowest energy that is looked at, so no onset is given. A clear window, in which it stays under 1 just above the plasmon, is looked for only where the plasmon lies under 5 eV.", "At 633 nm, by axis, ε is 8.8 + 19i along a, −0.84 + 17i along b and −2.1 + 29i along c. Depending on the polarisation, it reflects 48% along a, 52% along b and 61% along c, a contrast of 13 points.", "The absorption of a small sphere of it in water has no strong, clear peak between 0.5 and 5 eV, but rises to 48 μm² per μm³ by 5 eV. The sphere's plasmon needs ε₁ near −3.5 and a small ε₂.", "From 0.60 eV to 0.78 eV the crystal is hyperbolic: ε₁ is negative for one polarisation and positive for another, and in both larger in size than ε₂. The loss matters least at 0.65 eV, where ε is 0.57 + 27i along a, −46 + 33i along b and 26 + 19i along c. Its lower end is set by the positive ε₁, and just beyond it ε is 19 + 19i along c. Its upper end is set by the negative ε₁, and just beyond it ε is −22 + 23i along b."]}, "run_times": {"this_property": ["r²SCAN single point with independent-particle optics (8 atoms, 432 k-points, 216-point k-mesh for the optics, 130 bands, k·p interpolation between the k-points): 1.8 min on 4 vCPUs (AMD EPYC)."]}}